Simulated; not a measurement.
{"formula": "BaTiO3", "space_group": "R3m", "property": "a dopant's or impurity's charge states, levels and formation energy", "of": {"defect": "Si on Ti's site"}, "series": ["Guests on Ti's site in BaTiO3 (R3m)", "Si on Ti's site in different crystals"], "results": {"r²SCAN": {"method": {"name": "r²SCAN supercell at one k-point, searched from several starting structures in PBEsol, corrected for its size, and set against HSE06's band edges, with the energies of the states that are stable or nearly so from a larger supercell of 130 atoms", "program": "VASP 6.6.1 for the supercells and the alignment of the band edges, and our DFT code for the host's permittivities, gap in HSE06 and competing phases, with our own scripts for the search, the relaxations and the size correction", "known_error": "As it's run here, against 16 measured levels of s and p elements on a site (12 in Si or Ge), this method was 0.09 eV off on average, or 7% of the gap (34% at worst), where guessing mid-gap is 31% off. That passed our mark. It gave no value for 2 more. The tests of the method as it's run here weren't blind: the calculation, and our rules for which values count, were refined after results on those cases had been seen, though nothing was fitted to them. Formation energies were checked only for 8 interstitial 3d metals in Si, and were 0.43 eV (16%) from measured ones on average, and mostly too low.", "formation_energies": "They are VASP's, all raised by 0.01 eV, which is our DFT code's difference from it on single points at a charge of 0, each with its own elements. That is because VASP's PAW files here are lighter. At a charge of +2 the shifted energy still lies about 0.11 eV above our DFT code's."}, "values": {"host_band_gap_in_HSE06_eV": 3.96, "stable_charges": [0], "further_charges_may_be_stable": true, "transition_levels": [], "formation_energy_with_fermi_level_at_valence_band_top_eV": {"0": 1.88}, "formation_energy_with_fermi_level_in_mid_gap_eV": 1.88, "growth_for_these_energies": {"favours_the_defect": "most", "chemical_potentials_from_elements_at_0_K_eV": {"Si": -7.38, "Ti": -8.23}, "in_equilibrium_with": ["solid BaSiO₃ from the Materials Project"]}}, "bader_charges": {"method": "Bader's partition of r²SCAN's density in our DFT code, on VASP's structures and spins, in units of e. They are usually much smaller than formal charges.", "by_the_cell's_charge": {"+2": {"guest": 3.32, "atom_that_it_replaces": 2.3, "nearest_neighbours": [{"element": "O", "count": 5, "mean_charge": -1.28, "in_the_perfect_crystal": -1.29}]}, "+1": {"atom_that_it_replaces": 2.3, "nearest_neighbours": [{"element": "O", "count": 5, "mean_charge": -1.42, "in_the_perfect_crystal": -1.29}]}, "0": {"guest": 3.27, "atom_that_it_replaces": 2.3, "nearest_neighbours": [{"element": "O", "count": 4, "mean_charge": -1.57, "in_the_perfect_crystal": -1.29}]}}}, "second_code": {"method": "Our DFT code repeated the stable states in r²SCAN as single points on VASP's structures and spins, with its own PAW files and its own energies of the elements. It then searched each for a lower electronic state, with the spin free and the atoms held. The structures, the band edges, any change in a larger supercell and any hydrogen-like estimate are taken from the first calculation, so those aren't checked.", "formation_energy_from_the_elements_in_mid_gap": {"VASP_eV": 2.72, "dft_eV": 2.73, "difference_as_percent": 0.5}, "search_by_charge": {"+2": "It found no state more than 0.05 eV lower.", "+1": "It found no state more than 0.05 eV lower.", "0": "It found no state more than 0.05 eV lower."}}}, "HSE06": {"method": {"name": "HSE06 supercell at one k-point, with the atoms relaxed from where r²SCAN left them after a search in PBEsol, and corrected for its size, with r²SCAN's changes of energy in a larger supercell of 130 atoms", "program": "Our DFT code, after the semilocal runs in VASP 6.6.1, with our own scripts for the search, the relaxations and the size correction", "known_error": "As it's run here, against 18 measured levels of s and p elements on a site (13 in Si or Ge), this method was 0.08 eV off on average, or 9% of the gap (36% at worst), and mostly too high, where guessing mid-gap is 32% off. That passed our mark. The tests of the method as it's run here weren't blind: the calculation, and our rules for which values count, were refined after results on those cases had been seen, though nothing was fitted to them."}, "values": {"host_band_gap_eV": 4.16, "stable_charges": null, "transition_levels": [{"charges": "+2/0", "above_valence_band_eV": null, "below_conduction_band_eV": null}]}}, "DD-RSH-CAM": {"method": {"name": "DD-RSH-CAM supercell at one k-point, with the atoms relaxed from where r²SCAN left them after a search in PBEsol, and corrected for its size, with r²SCAN's changes of energy in a larger supercell of 130 atoms", "program": "Our DFT code, after the semilocal runs in VASP 6.6.1, with our own scripts for the search, the relaxations and the size correction", "known_error": "As it's run here, against 16 measured levels of s and p elements on a site (13 in Si or Ge), this method was 0.10 eV off on average, or 10% of the gap (42% at worst), and mostly too high, where guessing mid-gap is 31% off. That passed our mark. It gave no value for 2 more. The tests of the method as it's run here weren't blind: the calculation, and our rules for which values count, were refined after results on those cases had been seen, though nothing was fitted to them."}, "values": {"host_band_gap_eV": 5.19, "stable_charges": null, "transition_levels": [{"charges": "+2/0", "above_valence_band_eV": null, "below_conduction_band_eV": null}]}}}, "formation_energy_from_the_elements_in_mid_gap": {"about": "The guest comes from its element at 0 K, and any atom that it replaces returns to its own, so no compound limits their chemical potentials. The Fermi level is in the middle of HSE06's gap, and each method has its own lowest charge there. The elements have r²SCAN's structures and magnetic orders in each method, but for weak moments and moves worth under 0.05 eV, and any change that r²SCAN found in a larger supercell is added in each. Unless it's noted otherwise, the r²SCAN and rev-vdW-DF2 values are VASP's, shifted by our DFT code's difference from it on single points in r²SCAN. The HSE06 value comes from the same code and supercells as its levels, with no dispersion forces. The rev-vdW-DF2 value comes from single points in VASP on r²SCAN's structures and spins, at each charge within 0.5 eV of the lowest in r²SCAN. HSE06's and rev-vdW-DF2's formation energies haven't been checked against measurements. HSE06's value rests on elemental Ti, and a hybrid is poorly suited to a metal with partly filled d bands.", "r²SCAN": {"program": "VASP, shifted towards our DFT code", "charge": 0, "energy_eV": 2.73}, "HSE06": {"program": "our DFT code", "charge": 0, "energy_eV": 2.61, "by_charge_with_fermi_level_at_valence_band_top_eV": {"0": 2.61}}, "rev-vdW-DF2": {"program": "VASP, shifted towards our DFT code", "charge": 0, "energy_eV": 2.72}, "agreement": {"on_the_sign": "they agree", "spread_eV": 0.12, "spread_as_percent_of_the_mean_size": 4}}, "explaining_quantities": {"about": "These are for the first supercell, and the charges that came out stable, except those whose energy is only an estimate. Each functional relaxes from the last one's structure, and stops once it's predicted to gain under 8 meV more (16 in r²SCAN, after its first step), so distances may be a few hundredths of an Å off its own minimum, or still the last one's. One k-point can split bonds that should be equal, by as much as 6% for a soft centre in a narrow gap, and so a splitting of that size doesn't show a real distortion. A guest's move off its site may be false too. Orbitals are Kohn–Sham ones at the supercell's one k-point, which misses the band edges, and count from that functional's own valence-band top with no correction for the cell's charge, so they aren't transition levels. The nearest atoms needn't all be bonded.", "host_band_edges_on_r²SCAN's_structure_with_the_mean_potentials_aligned": {"r²SCAN": {"valence_band_top_eV": 0.0, "conduction_band_bottom_eV": 2.83}, "HSE06": {"valence_band_top_eV": -0.73, "conduction_band_bottom_eV": 3.23}}, "host_static_permittivity_in_r²SCAN_principal_values": [23.8, 46.5, 46.5], "r²SCAN": {"moments_and_shares": "within VASP's atomic spheres", "nearest_atoms_of_the_replaced_atom_Å": {"O": [1.89, 1.89, 1.9, 2.13, 2.14, 2.14]}, "by_charge": {"+2": {"is_settled": false, "nearest_atoms_Å": {"O": [1.65, 1.67, 1.67, 1.79, 1.8, 2.66]}, "guest_off_its_site_Å": 0.41, "largest_move_of_a_host_atom_Å": 0.72, "the_cell's_moment_μB": 0, "highest_filled_orbital": {"eV": -0.03, "percent_on_the_guest": 0}, "lowest_empty_orbital": {"eV": 2.86, "percent_on_the_guest": 0}}, "+1": {"is_settled": false, "nearest_atoms_Å": {"O": [1.74, 1.75, 1.75, 1.78, 1.78, 2.53]}, "guest_off_its_site_Å": 0.25, "largest_move_of_a_host_atom_Å": 0.35, "the_cell's_moment_μB": 1, "moment_on_the_guest_μB": -0.01, "highest_filled_orbital": {"eV": -0.01, "percent_on_the_guest": 0}, "lowest_empty_orbital": {"eV": 0.81, "percent_on_the_guest": 0}}, "0": {"nearest_atoms_Å": {"O": [1.66, 1.66, 1.68, 1.69, 2.62, 2.63]}, "guest_off_its_site_Å": 0.63, "largest_move_of_a_host_atom_Å": 0.47, "the_cell's_moment_μB": 0, "highest_filled_orbital": {"eV": -0.02, "percent_on_the_guest": 0}, "lowest_empty_orbital": {"eV": 2.92, "percent_on_the_guest": 0}}}}, "HSE06": {"moments_and_shares": "Hirshfeld's and Voronoi's, in our DFT code", "nearest_atoms_of_the_replaced_atom_Å": {"O": [1.85, 1.85, 1.86, 2.18, 2.19, 2.19]}, "by_charge": {"+2": {"is_settled": false, "nearest_atoms_Å": {"O": [1.66, 1.66, 1.67, 1.79, 1.81, 2.73]}, "guest_off_its_site_Å": 0.38, "largest_move_of_a_host_atom_Å": 0.77, "the_cell's_moment_μB": 0, "highest_filled_orbital": {"eV": -0.04, "percent_on_the_guest": 0}, "lowest_empty_orbital": {"eV": 4.29, "percent_on_the_guest": 0}}, "0": {"is_settled": false, "nearest_atoms_Å": {"O": [1.64, 1.65, 1.67, 1.68, 2.72, 2.73]}, "guest_off_its_site_Å": 0.72, "the_cell's_moment_μB": 0, "highest_filled_orbital": {"eV": -0.05, "percent_on_the_guest": 0}, "lowest_empty_orbital": {"eV": 4.39, "percent_on_the_guest": 0}}}}, "DD-RSH-CAM": {"moments_and_shares": "Hirshfeld's and Voronoi's, in our DFT code", "nearest_atoms_of_the_replaced_atom_Å": {"O": [1.84, 1.84, 1.85, 2.19, 2.2, 2.2]}, "by_charge": {"+2": {"is_settled": false, "nearest_atoms_Å": {"O": [1.65, 1.65, 1.66, 1.77, 1.79, 2.79]}, "guest_off_its_site_Å": 0.41, "largest_move_of_a_host_atom_Å": 0.79, "the_cell's_moment_μB": 0, "highest_filled_orbital": {"eV": -0.03, "percent_on_the_guest": 0}, "lowest_empty_orbital": {"eV": 5.32, "percent_on_the_guest": 0}}, "0": {"is_settled": false, "nearest_atoms_Å": {"O": [1.62, 1.63, 1.66, 1.67, 2.79, 2.8]}, "guest_off_its_site_Å": 0.76, "the_cell's_moment_μB": 0, "highest_filled_orbital": {"eV": -0.05, "percent_on_the_guest": 0}, "lowest_empty_orbital": {"eV": 5.44, "percent_on_the_guest": 0}}}}}, "structure": {"host": {"relaxed_in": "r²SCAN", "relaxed_by": "our DFT code", "cell": {"a": 5.68, "c": 6.994}, "sites": [["Ba", "3a", 0, 0, 0], ["Ti", "3a", 0, 0, 0.4865], ["O", "9b", 0.1634, 0.8366, 0.3496]], "starting_structure": "a measured one from the Crystallography Open Database"}, "defect_in_r²SCAN": {"supercell_vectors_Å": [[-5.68, 6.558, -4.663], [2.84, 8.198, 4.663], [5.68, 6.558, -4.663]], "the_16_nearest_atoms_from_the_guest_by_charge_Å": {"+2, not settled": [["O", 1.37, -0.71, -0.59], ["O", -1.27, -0.74, -0.77], ["O", 0.06, 1.56, -0.6], ["O", -0.88, 0.38, 1.51], ["O", -0.12, -0.97, 1.52], ["O", 1.71, 0.99, 1.79], ["Ba", 0.11, 0.04, -3.1], ["Ba", -2.78, 1.67, -0.66], ["Ba", 0.06, -3.23, -0.7], ["Ba", 2.88, 1.66, -0.66], ["Ba", -2.79, -1.64, 1.65], ["Ba", 2.88, -1.51, 1.66], ["Ba", 0.13, 3.28, 1.64], ["Ti", -2.74, -1.58, -1.97], ["Ti", 0.06, 3.27, -1.93], ["Ti", 2.93, -1.6, -1.94]], "+1, not settled": [["O", -1.23, -0.73, -0.99], ["O", -1.02, 0.79, 1.18], ["O", 1.41, -0.61, -0.83], ["O", 0.18, -1.31, 1.18], ["O", 0.17, 1.55, -0.86], ["O", 1.78, 1.01, 1.49], ["Ba", 0.17, -3.15, -0.99], ["Ba", -2.65, 1.74, -0.97], ["Ba", 0.19, 0.1, -3.33], ["Ba", -2.65, -1.55, 1.35], ["Ba", 2.97, 1.72, -0.95], ["Ba", 2.97, -1.48, 1.33], ["Ba", 0.2, 3.34, 1.34], ["Ba", 0.21, 0.11, 3.62], ["Ti", -2.71, -1.46, -2.17], ["Ti", 0.18, 3.38, -2.26]], "0": [["O", -0.86, -0.5, -1.32], ["O", 1.37, 0.8, 0.5], ["O", -1.17, 0.89, 0.82], ["O", 0.2, -1.47, 0.81], ["O", 1.84, -0.8, -1.68], ["O", 0.22, 1.99, -1.71], ["Ba", 0.23, 0.17, 3.13], ["Ba", -2.67, -1.51, 0.76], ["Ba", 3.02, -1.46, 0.73], ["Ba", 0.24, -3.06, -1.56], ["Ba", 0.25, 3.38, 0.74], ["Ba", -2.57, 1.76, -1.56], ["Ti", 0.1, -3.2, 1.97], ["Ti", -2.69, 1.83, 1.89], ["Ba", 2.97, 1.74, -1.55], ["Ba", 0.25, 0.17, -3.81]]}}}, "notes": {"on all the methods": ["Charges from +2 to −2 were calculated, in a supercell of 60 atoms whose images lie 9.8 Å apart. There, at one mean-value k-point, away from Γ, VASP relaxed 70 defect structures with PBEsol, and then, with r²SCAN, the best at each charge that the defect held. A relaxation stops, often at its first step in the second functional, once it is predicted to gain under 4 meV more in the first or 8 meV in the second (16 after its first step), and that gain is counted. One that runs out of steps may have up to 50 meV left. The size correction (after Kumagai and Oba) uses a static permittivity of 24 to 47 by axis. Of the structures in PBEsol, 36 began from random distortions, at charges of +2, +1 and 0, and four of these came to no usable end. Where PBEsol left other forms near the best there, the lowest few were relaxed in r²SCAN too. Last, four in PBEsol began from the best structure of a nearby charge. That stage, with its finds carried to nearby charges, lowered the first supercell's own state by 0.11 eV at 0. Since the first supercell's size can decide between close structures, one more of them, at a charge of +1, was relaxed in r²SCAN in a larger one too. No clearly lower state came of that.", "An electron that might trap itself beside it wasn't sought.", "This Si has no valence electron left to give once the defect's charge is 0, so at +2 the further holes are on the host's atoms.", "Only the nearest neighbours are listed, so longer bonds may be left out.", "Every value leaves out spin–orbit coupling, which in r²SCAN hardly changes the host's gap.", "The host was relaxed with its symmetry kept. On a coarser k-mesh that both codes took, VASP's gap with the supercell's PAW files differs from our DFT code's in HSE06 by −0.079 eV (−2.0%), and in DD-RSH-CAM by −0.089 eV (−1.8%). The conduction-band bottom is set by our DFT code's gap, so depths below it from VASP's cells would change by as much against VASP's own.", "DD-RSH-CAM's share of exact exchange comes from the electronic permittivity in r²SCAN, and wasn't made self-consistent. Fitted to the screening in the random-phase approximation on r²SCAN's bands, its inverse range is 1.46 Å⁻¹.", "The search can still miss a lower structure. In 91 settled defects of a random sample, twelve further random starting structures at each charge that they held lowered the least energy at some Fermi level by over 0.1 eV in 11, in r²SCAN's first supercell. The median of those falls was 0.4 eV (17% of the gap), and the largest 1.9 eV. Counting unstable charges too, 27 of 424 states fell by over 0.1 eV. This record's values include no such further random structures.", "At a charge of 0, the stage with random starts replaced the search's earlier state, for a gain of under 0.5 eV. That earlier state didn't go on to any larger supercell or hybrid, where it could be the lower. ", "To scale any error here, 0.1 eV is 2.5% of this crystal's gap in HSE06. The tests and other runs of ours that the methods' notes cite mostly used earlier builds of the programs."], "on r²SCAN": ["Aligned by the mean electrostatic potential, HSE06's valence-band top lies 0.73 eV below r²SCAN's, and its conduction-band bottom 0.41 eV above r²SCAN's, whose gap is 2.83 eV with the supercell's settings. Unless it is said below, a deep level stays put while those edges move, so its depth changes by that edge's shift.", "With r²SCAN, VASP also relaxed the states that are stable or nearly so in a larger supercell, of 130 atoms whose images lie 12.7 Å apart, and corrected them likewise. That changed their energies by +0.28 eV at +2, +0.13 eV at +1, +0.25 eV at +1 with the hole trapped and +0.30 eV at 0. The results include those changes, while the structures and the relaxation that follows a capture are the first cell's. Any other charge takes the change of the nearest one that was repeated without a trapped carrier. Counting from the valence-band top, the first cell alone gave (+2/0) at 0.90 eV. Not all of that is settled. A still larger cell might move (+2/+1), (+1/0) and the formation energy by up to as much again, either way.", "At a charge of 0, it has 4 O at 1.66 to 1.69 Å, where Ti had 6 O at 1.87 to 2.16 Å (of which 2 O are now 2.62 Å away), and lies 0.6 Å off the site. At a charge of +1, with one unpaired electron and 86% of the atoms' spin on four O, it has 5 O at 1.74 to 1.78 Å, where Ti had 6 O at 1.87 to 2.16 Å (of which 1 O is now 2.53 Å away). At a charge of +2, it has 5 O at 1.65 to 1.80 Å, where Ti had 6 O at 1.87 to 2.16 Å (of which 1 O is now 2.66 Å away), and lies 0.4 Å off the site, and 2 O atoms have moved 0.7 Å towards the defect's site, and two O have formed a bond of 1.55 Å.", "The following capture's numbers are only for information, and aren't settled, since the energy of one of its two charges isn't. At a charge of +1 the defect can capture an electron from the conduction-band bottom, which frees 2.94 eV. Of that relaxation, 0.33 eV is the correction for the cell's size, mostly for the ions' polarisation beyond it. The motion and its forces are only those within the cell. By the forces that set off that motion, the phonons' mean energy is 39 meV, and so the Huang–Rhys factor is 32. That makes the band 0.52 eV wide at half its height in the cold, and 0.65 eV at 300 K. The two states' parabolas cross 0.58 eV up, which is the classical barrier to capture without light. Any error in HSE06's gap passes into these energies.", "At a charge of +1, but for the move of the valence-band top to HSE06's, holes are bound hardly more deeply than in the perfect crystal, if at all, and may lie on the host. So that charge isn't counted. Whether a charge more positive than 0 is stable isn't known, since that turns on an energy that this method can't give.", "These numbers aren't settled, and are only for information. With the Fermi level at the valence-band top, the formation energy came out at 0.07 eV at a charge of +2 and 0.86 eV at +1. Counted from the valence-band top, the runs put the level (+2/+1) at 0.79 eV and the level (+1/0) at 1.02 eV.", "O₂ is taken as no richer than at 1000 K and 1 bar, and all else is at 0 K.", "In such a compound of Ti, HSE06's gap may be too wide as well as too narrow, and the levels' depths err with it. The edges' error also passes into the formation energies of charged states, and of those with a shallow or localised carrier.", "The chemical potentials rest on energies at 0 K in r²SCAN, by our DFT code, of the elements, the host and any competing phases, each relaxed within its symmetry and searched for lower magnetic states in small cells. Those phases were picked from lists of known and predicted crystals by earlier calculations and learned potentials' estimates, so one may have been missed. Unmeasured cells that seem to be only the host with a little of the guest weren't counted.", "The formation energy depends only on the difference between the two chemical potentials, and other pairs may give the same.", "Between the charges +2 and +1 this Si's Bader charge changes by only 0.02 e, so the carriers that make that difference probably lie mostly on the host's atoms.", "Between the charges +1 and 0 this Si's Bader charge changes by only 0.03 e, so the carriers that make that difference probably lie mostly on the host's atoms."], "on HSE06": ["Our DFT code then relaxed the perfect cell and five of the defect's structures in HSE06, on the same lattice. The perfect cell's atoms moved by up to 0.04 Å, which gained 0.23 eV, and the defect's structures were given the same moves beforehand. The valence-band top and the gap of 4.16 eV are HSE06's by our DFT code for the crystal's own cell, whose atoms were relaxed likewise, but on a k-mesh and with its symmetry kept. That widened the gap by 0.20 eV.", "The study in r²SCAN has these doubts. At a charge of +1, but for the move of the valence-band top to HSE06's, holes are bound hardly more deeply than in the perfect crystal, if at all, and may lie on the host. So that charge isn't counted. Whether a charge more positive than 0 is stable isn't known, since that turns on an energy that this method can't give. The hybrid started only from its structures, so a level beside a charge of +1 isn't settled here either.", "At each structure's end our DFT code searched for a lower electronic state, with the net spin free. The atoms were held in that search, so it can miss a state that is lower only once they have moved. For the states that count it found none more than 0.03 eV lower.", "With r²SCAN, VASP also relaxed the states that are stable or nearly so in a larger supercell, of 130 atoms whose images lie 12.7 Å apart, and corrected them likewise. That changed their energies by +0.28 eV at +2, +0.13 eV at +1 and +0.30 eV at 0. HSE06 wasn't run in that cell, and its energies at those charges are given the same changes. A still larger cell might move a level by up to as much again, either way. Any other charge takes the change of the nearest one that was repeated without a trapped carrier. Where its own hole is spread and not trapped, that state takes the change of the one without it.", "As the Fermi level rises through the gap, the defect's charge seems to go from +2 to 0. (+2/0) isn't settled, and came out 1.04 eV above the valence-band top and 3.12 eV below the conduction-band bottom. It takes more than one electron at once (negative U), and there the charge +1 lies 0.21 eV higher. No negative state was found to be stable in the gap.", "Counting from the valence-band top, the study from r²SCAN's energies, in HSE06's gap of 3.96 eV on r²SCAN's structure, has (+2/+1) at 0.79 eV; (+1/0) at 1.02 eV. Not all of that study's levels are settled.", "At a charge of 0, it has 4 O at 1.64 to 1.68 Å, where Ti had 6 O at 1.83 to 2.22 Å (of which 2 O are now 2.73 Å away), and lies 0.7 Å off the site. At a charge of +2, it has 5 O at 1.66 to 1.81 Å, where Ti had 6 O at 1.83 to 2.22 Å (of which 1 O is now 2.73 Å away), and lies 0.4 Å off the site, and 2 O atoms have moved 0.7 to 0.8 Å towards the defect's site, and two O have formed a bond of 1.50 Å.", "The defect's own relaxation in HSE06 gained 0.24 eV at +2, 0.38 eV at +1 and 0.47 eV at 0.", "The following capture's numbers are only for information, and aren't settled, since one of its two states isn't counted as stable. Its luminescence isn't settled, since with the atoms held the charge of +1 didn't stay on the defect, so these numbers are only for information. Of that relaxation, 0.12 eV is the correction for the cell's size, mostly for the ions' polarisation beyond it. The motion and its forces are only those within the cell. That makes the band 0.42 eV wide at half its height in the cold, and 0.89 eV at 300 K. The two states' parabolas cross 0.00 eV up, which is the classical barrier to capture without light. Any error in HSE06's gap passes into these energies. The two charges' structures weren't found in matching places and orientations, and copies that are alike in the crystal can differ in energy in this supercell at its one k-point. So the final state was relaxed again from its copy nearest the initial structure, and ended 0.07 eV higher. The relaxation above is to the state as first found, and is unsure by at least that difference, which is 2% of it. That isn't among the levels above, since the state at a charge of +1 misses being stable by 0.21 eV where it comes nearest. In that state, with one unpaired electron and 89% of the atoms' spin on two O, it has 5 O at 1.70 to 1.80 Å, where Ti had 6 O at 1.83 to 2.22 Å (of which 1 O is now 2.66 Å away), and lies 0.6 Å off the site.", "In such a compound of Ti, HSE06's gap may be too wide as well as too narrow, and the levels' depths err with it.", "At a charge of +2, some of the holes are in a bond between the host's own O atoms. In HSE06 the lowest such bond that we found in the perfect crystal, calculated likewise, has its own level (+2/0) 0.62 eV above the valence-band top."], "on DD-RSH-CAM": ["Our DFT code then relaxed the perfect cell and five of the defect's structures in DD-RSH-CAM, on the same lattice. The perfect cell's atoms moved by up to 0.04 Å, which gained 0.33 eV, and the defect's structures were given the same moves beforehand. The valence-band top and the gap of 5.19 eV are DD-RSH-CAM's by our DFT code for the crystal's own cell, whose atoms were relaxed likewise, but on a k-mesh and with its symmetry kept. That widened the gap by 0.26 eV. DD-RSH-CAM's share of exact exchange falls from 100% at short range to 19% at long range, which is the inverse of the crystal's electronic permittivity, and is half way between at 0.3 Å. Where a band edge is made of d levels whose shell isn't full, DD-RSH-CAM's gap can be far too wide: by 1 to 3 eV in the monoxides from MnO to NiO (Liu et al., 2020, J. Phys.: Condens. Matter 32, 015502). In our tests it is 0.7 eV too wide in TiO₂, whose shell is empty, and in LiCoO₂, whose cobalt has no moment, it is 6.5 eV where HSE06 gives 4.2.", "The study in r²SCAN has these doubts. At a charge of +1, but for the move of the valence-band top to HSE06's, holes are bound hardly more deeply than in the perfect crystal, if at all, and may lie on the host. So that charge isn't counted. Whether a charge more positive than 0 is stable isn't known, since that turns on an energy that this method can't give. The hybrid started only from its structures, so a level beside a charge of +1 isn't settled here either.", "At each structure's end our DFT code searched for a lower electronic state, with the net spin free. The atoms were held in that search, so it can miss a state that is lower only once they have moved. For the states that count it found none more than 0.03 eV lower.", "With r²SCAN, VASP also relaxed the states that are stable or nearly so in a larger supercell, of 130 atoms whose images lie 12.7 Å apart, and corrected them likewise. That changed their energies by +0.28 eV at +2, +0.13 eV at +1 and +0.30 eV at 0. DD-RSH-CAM wasn't run in that cell, and its energies at those charges are given the same changes. A still larger cell might move a level by up to as much again, either way. Any other charge takes the change of the nearest one that was repeated without a trapped carrier. Where its own hole is spread and not trapped, that state takes the change of the one without it.", "As the Fermi level rises through the gap, the defect's charge seems to go from +2 to 0. (+2/0) isn't settled, and came out 1.61 eV above the valence-band top and 3.58 eV below the conduction-band bottom. It takes more than one electron at once (negative U), and there the charge +1 lies 0.28 eV higher. No negative state was found to be stable in the gap.", "Counting from the valence-band top, the study from r²SCAN's energies, in HSE06's gap of 4.0 eV, has (+2/+1) at 0.79 eV; (+1/0) at 1.02 eV. That puts (+2/+1) 3.17 eV and (+1/0) 2.94 eV below HSE06's conduction-band bottom. Not all of that study's levels are settled.", "At a charge of 0, it has 4 O at 1.62 to 1.67 Å, where Ti had 6 O at 1.82 to 2.22 Å (of which 2 O are now 2.80 Å away), and lies 0.8 Å off the site. At a charge of +2, it has 5 O at 1.65 to 1.79 Å, where Ti had 6 O at 1.82 to 2.22 Å (of which 1 O is now 2.79 Å away), and lies 0.4 Å off the site, and 2 O atoms have moved 0.8 Å towards the defect's site, and two O have formed a bond of 1.48 Å.", "The defect's own relaxation in DD-RSH-CAM gained 0.38 eV at +2, 0.56 eV at +1 and 0.73 eV at 0.", "The following capture's numbers are only for information, and aren't settled, since one of its two states isn't counted as stable. At a charge of +2 the defect can capture an electron from the conduction-band bottom, which frees 3.30 eV. Its luminescence isn't settled, since a carrier has a wide orbital, which in so small a cell gains too much by exchange with itself, so these numbers are only for information. Of that relaxation, 0.10 eV is the correction for the cell's size, mostly for the ions' polarisation beyond it. The motion and its forces are only those within the cell. By the forces that set off that motion, the phonons' mean energy is 38 meV, and so the Huang–Rhys factor is 73. That makes the band 0.76 eV wide at half its height in the cold, and 0.96 eV at 300 K. The two states' parabolas cross 0.03 eV up, which is the classical barrier to capture without light. Any error in DD-RSH-CAM's gap passes into these energies. The two charges' structures weren't found in matching places and orientations, and copies that are alike in the crystal can differ in energy in this supercell at its one k-point. So the final state was relaxed again from its copy nearest the initial structure, and ended 0.07 eV higher. The relaxation above is to the state as first found, and is unsure by at least that difference, which is 2% of it. This capture is at the level (+2/+1), 1.90 eV above the valence-band top and 3.30 eV below the conduction-band bottom. That isn't among the levels above, since the state at a charge of +1 misses being stable by 0.28 eV where it comes nearest. In that state, with one unpaired electron and 92% of the atoms' spin on two O, it has 5 O at 1.69 to 1.80 Å, where Ti had 6 O at 1.82 to 2.22 Å (of which 1 O is now 2.71 Å away), and lies 0.6 Å off the site.", "At a charge of +2, some of the holes are in a bond between the host's own O atoms. In DD-RSH-CAM the lowest such bond that we found in the perfect crystal, calculated likewise, has its own level (+2/0) 1.25 eV above the valence-band top."]}, "run_times": ["HSE06 single point, with a search for lower states, in our DFT code, 2 runs (60 atoms): 247 to 478 s each on 8 vCPUs (AMD EPYC).", "HSE06 relaxation, with a search for lower states, in our DFT code, 7 runs (60 atoms): 240 to 2,725 s each on 8 vCPUs (AMD EPYC, Intel Xeon).", "HSE06 band edges of the host in our DFT code (5 atoms): 7 s on 16 vCPUs (AMD EPYC).", "HSE06 relaxation of the host's own cell in our DFT code (5 atoms): 13 s on 8 vCPUs (AMD EPYC).", "HSE06 band edges of the host in our DFT code (5 atoms): 16 s on 8 vCPUs (Intel Xeon).", "DD-RSH-CAM single point, with a search for lower states, in our DFT code, 2 runs (60 atoms): 341 to 1,370 s each on 8 vCPUs (AMD EPYC).", "DD-RSH-CAM relaxation, with a search for lower states, in our DFT code, 7 runs (60 atoms): 403 to 5,514 s each on 8 vCPUs (AMD EPYC, Intel Xeon).", "DD-RSH-CAM band edges of the host in our DFT code (5 atoms): 13 s on 16 vCPUs (AMD EPYC).", "DD-RSH-CAM relaxation of the host's own cell in our DFT code (5 atoms): 23 s on 8 vCPUs (AMD EPYC).", "DD-RSH-CAM band edges of the host in our DFT code (5 atoms): 83 s on 8 vCPUs (Intel Xeon).", "HSE06 single point of a reference in our DFT code, 2 runs (2 atoms): 11 to 37 s each on 8 vCPUs (AMD EPYC).", "r²SCAN single point, with a search for lower states, in our DFT code, 4 runs (60 atoms): 25 to 122 s each on 8 vCPUs (AMD EPYC, Intel Xeon).", "r²SCAN single point of a reference in our DFT code, 2 runs (2 atoms): 3 to 6 s each on 8 vCPUs (AMD EPYC).", "G₀W₀ of the host in our DFT code (5 atoms): 6 s on 16 vCPUs (AMD EPYC).", "G₀W₀ of a doped supercell in our DFT code (60 atoms): 48 s on 16 vCPUs (AMD EPYC)."]}